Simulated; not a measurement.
{"formula": "SrLaAuTeSe2", "space_group": "Cmcm", "property": "dielectric response", "method": {"name": "r²SCAN perturbation theory for the field, and r²SCAN+rVV10 finite displacements for the vibrations, at 0 K", "program": "dft", "known_error": "In our tests against measurements, in r²SCAN, electronic permittivities over 5, in transition metals' compounds, were typically 16% too high (12 crystals), and static ones under 20 in those compounds were 13% off (10, mostly measured at room temperature)."}, "notes": ["In our tests on crystals that have gaps under 1.5 eV and no Pb or Bi, the electronic permittivity was up to 40% off.", "The indices and the reflectance, at normal incidence, hold well below the gap and above the vibrations, and the polarisability is by Clausius and Mossotti's relation. A single permittivity is a mean over directions, and the single index and the reflectance follow from the mean electronic permittivity. The principal indices are listed lowest first, and the birefringence is their spread.", "Tensors have x along a and y in the plane of a and b, and a Born tensor is that of the atom at its site's listed position, with a row for each direction of the field.", "The listed frequencies are harmonic, at Γ and transverse, with each degenerate set given once. Stability away from Γ wasn't calculated.", "The values leave out spin–orbit coupling.", "The remaining notes are on the crystal's structure and ground state.", "The gap in r²SCAN+rVV10 is typically 20 to 30% too narrow, by our tests."], "caution": "Some of these results are doubtful; see the notes after them.", "structure": {"cell": {"a": 4.269, "b": 14.288, "c": 11.54}, "sites": [["Sr", "4c", 0, 0.2205, 0.25], ["La", "4a", 0, 0, 0], ["Au", "4c", 0, 0.5254, 0.25], ["Te", "4c", 0, 0.8995, 0.25], ["Se", "8f", 0, 0.361, 0.5709]], "relaxed_in": "r²SCAN+rVV10", "starting_structure": "a calculated one from the Open Quantum Materials Database"}, "values": {"static_permittivity": 15.5, "electronic_permittivity": 7.27, "ionic_permittivity": 8.26, "refractive_index": 2.7, "principal_refractive_indices": [2.554, 2.744, 2.783], "birefringence": 0.23, "reflectance_below_the_gap": 0.211, "electronic_polarisability_Å3_per_formula_unit": 28.4, "static_permittivity_tensor": [[16.1, 0, 0], [0, 12.4, 0], [0, 0, 18.0]], "electronic_permittivity_tensor": [[7.75, 0, 0], [0, 6.52, 0], [0, 0, 7.53]], "born_charges_e": [{"site": "Sr", "mean": 2.84, "tensor": [[2.88, 0, 0], [0, 3.47, 0], [0, 0, 2.18]]}, {"site": "La", "mean": 3.75, "tensor": [[4.33, 0, 0], [0, 2.12, 0.2], [0, 0.63, 4.79]]}, {"site": "Au", "mean": 0.65, "tensor": [[0.73, 0, 0], [0, 0.75, 0], [0, 0, 0.47]]}, {"site": "Te", "mean": -2.4, "tensor": [[-2.33, 0, 0], [0, -2.1, 0], [0, 0, -2.78]]}, {"site": "Se", "mean": -2.42, "tensor": [[-2.8, 0, 0], [0, -2.12, 0.31], [0, 0.42, -2.33]]}], "infrared_active_frequencies_cm-1": [28, 28, 44, 64, 91, 104, 106, 111, 113, 123, 131, 134, 140, 162, 165, 173], "permittivity_that_each_adds": [0.06, 0.67, 0.23, 0.04, 0.12, 0.26, 0.89, 0.35, 0.35, 2.29, 2.25, 0.05, 0.47, 0.01, 0.06, 0.16], "other_optical_frequencies_cm-1": [25, 40, 42, 51, 69, 74, 94, 108, 112, 118, 122, 127, 130, 147, 150, 158, 162], "highest_polar_longitudinal_frequency_cm-1": 189}, "ground_state": {"method": "r²SCAN+rVV10", "program": "dft", "energy_above_hull_meV_per_atom": 104, "magnetic_order": "none"}, "notes_on_the_results": {"notes": ["The least direct gap is only 1.40 eV in r²SCAN+rVV10, whose gaps are usually too narrow, so the electronic permittivity and the figures that grow with it may be too large. In our tests r²SCAN's ε∞ was 7% above measurement in GaAs, but 29% in Cu₂O, whose band edge has d states.", "Of the 8.26 that the ions add to the mean permittivity, 2.29 comes from the vibration at 123 cm⁻¹ (kinetic energy 53% La, 26% Se and 18% Te), 2.25 from that at 131 cm⁻¹ (54% Se, 26% La and 19% Sr) and 0.89 from that at 106 cm⁻¹ (47% Sr and 32% La). The lowest vibration that adds 0.1 or more is at 28 cm⁻¹ (37% La, 26% Te, 19% Sr and 16% Se), and adds 0.67. The polar vibrations' mean frequency, weighted by what each adds and taken over inverse squares, is 75 cm⁻¹. That leaves out those under 28 cm⁻¹, which together add only 0.06.", "The lowest optical vibration's kinetic energy is 83% Au and 14% Te, and the highest one's 51% La and 46% Se.", "The structure's symmetry forbids piezoelectricity."]}, "run_times": {"this_property": ["r²SCAN+rVV10 finite-difference Γ-point phonons with their ground state (12 atoms, 80 k-points): 4.0 min on 16 vCPUs (Intel Xeon).", "r²SCAN DFPT permittivity and Born charges with their ground state (12 atoms, 80 k-points, 240-point k-mesh for the density and further k-points of its own for the field's response): 1.7 min on 16 vCPUs (AMD EPYC).", "Together these used 92 vCPU-minutes."]}}